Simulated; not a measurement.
{"formula": "RhIn5", "space_group": "I4/mcm", "property": "optical response and colour of a metal", "method": {"name": "r²SCAN", "program": "dft", "known_error": "In our tests on 21 metals, its reflectance near 633 nm missed the measured one by 4 percentage points in the median, but by 19 to 28 in copper, TiN and AuAl₂, and in an earlier test by 38 in VN."}, "notes": ["The spectrum is that of independent particles, without local fields or spin–orbit coupling. The free electrons' damping isn't calculated, but taken as 0.1 eV. The transitions between bands are smeared by 0.1 eV, and their lifetimes, which would smooth peaks and dips, are left out.", "A reflectance is a flat surface's at normal incidence, and the colour is that of its mirror reflection in daylight. They and ε are means over polarisations. The film is free-standing and has that mean ε, and the sunlight is AM1.5G. The sphere is far smaller than the wavelength, and a value for a range is a mean over photon energy. The dip is the lowest clear local minimum from 390 to 750 nm, and its place is only rough.", "The lowest plasmon is taken as the first energy at which ε₁ rises through zero with an ε₂ under 2, or under 5 if that zero is sharp. The strongest peak of energy loss can lie far higher. Over 8 eV ε₁ often grazes zero, so the plasmon can be many eV wide, and another zero could have counted. Its energy hasn't been tested against measurement."], "caution": "The crystal's structure or ground state is in some doubt; see the notes after the results.", "structure": {"cell": {"a": 7.085, "c": 10.769}, "sites": [["Rh", "4a", 0, 0, 0.25], ["In", "4c", 0, 0, 0], ["In", "16l", 0.153, 0.653, 0.1437]], "relaxed_in": "r²SCAN", "starting_structure": "a guess, made by putting other elements into another crystal's structure, and relaxing or resizing it with learned potentials"}, "values": {"unscreened_plasma_energy_of_free_electrons_eV": 4.05, "least_unscreened_plasma_energy_over_polarisations_eV": 3.53, "polarisation_of_plasmon_and_onset": "along c", "lowest_plasmon_eV": 12.39, "interband_onset_eV": null, "reflectance_percent": {"450 nm": 61, "550 nm": 65, "633 nm": 65, "650 nm": 64}, "permittivity_at_633_nm": {"ε1": -3.4, "ε2": 37}, "dip_in_reflectance": {"wavelength_nm": 420, "reflectance_percent": 60}, "interband_ε2": {"0.5 eV": 86, "0.75 eV": 39, "1 eV": 34, "1.25 eV": 28, "1.5 eV": 31, "2 eV": 36, "3 eV": 20, "5 eV": 5.4}, "plasmonic_quality_−ε1/ε2_at_633_nm": 0.09, "colour_CIELAB": {"L*": 84, "a*": 0, "b*": 3, "C*": 3}, "sunlight_absorbed_by_an_opaque_piece_percent": 36, "daylight_through_a_10_nm_film_percent": 14, "width_of_hyperbolic_range_eV": 0.0, "absorption_of_a_small_sphere_in_water_um2_per_um3": {"400 to 700 nm": 11, "700 to 1350 nm": 3.8}, "mean_interband_ε2_from_800_to_2500_nm": 39}, "ground_state": {"method": "r²SCAN", "program": "dft", "energy_above_hull_meV_per_atom": 7, "magnetic_order": "none"}, "notes_on_the_results": {"notes": ["The free electrons' plasma energy is 4.05 eV (3.5 across c and 4.9 along c). The plasmon is given for light polarised along c, where the crystal conducts best. With the transitions between bands, the lowest plasmon lies at 12.39 eV, where that polarisation's ε₁ rises through zero and ε₂, with the free electrons' part, is 0.37.", "Up to 8 eV, the mean ε₂ of the transitions between bands has a local peak of 37 at 1.9 eV. For light polarised along c, the ε₂ of the transitions between bands is already over 1 at 0.3 eV, the lowest energy that is looked at, so no onset is given. A clear window, in which it stays under 1 just above the plasmon, is looked for only where the plasmon lies under 5 eV.", "At 633 nm, by axis, ε is 0.27 + 40i across c and −11 + 32i along c. Depending on the polarisation, it reflects 64% across c and 67% along c, a contrast of 3 points.", "The absorption of a small sphere of it in water has no strong, clear peak between 0.5 and 5 eV, but rises to 79 μm² per μm³ by 5 eV. The sphere's plasmon needs ε₁ near −3.5 and a small ε₂.", "From 0.89 eV to 1.96 eV, ε₁ is negative for one polarisation and positive for another. But to count as hyperbolic it has to be larger in size than ε₂ in both, and no such range is 0.05 eV wide. Within that stretch it comes nearest at 1.29 eV, where ε is 10 + 27i across c and −12 + 31i along c.", "The remaining notes are on the crystal's structure and ground state.", "Learned potentials relaxed some other structures of this formula and put them higher, and DFT didn't calculate them, so one may still be lower."]}, "run_times": {"this_property": ["r²SCAN single point with independent-particle optics (12 atoms, 6×6×6 k-mesh, 170 bands, k·p interpolation between the k-points): 92 s on 4 vCPUs (AMD EPYC)."]}}